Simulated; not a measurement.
{"formula": "YMg2ZrAu4", "space_group": "P4/mmm", "property": "relaxed structure and formation energy", "method": {"name": "r²SCAN", "program": "our DFT code", "known_error": "On alloys and other crystals with few anions or none in our tests, it missed measured formation enthalpies by 0.05 eV per atom and volumes by 1.5% on average. Its competing phases and elements may have used any of our builds. Put on one zero, their energies agreed within 0.13 meV per atom in nine of ten, but about one magnetic run in fifty ended in another state."}, "notes": ["A learned potential took the relaxation's first steps, and DFT finished it. No distortion of lower symmetry was looked for, except any that an order of spins or orbitals brings, so the crystal may be unstable against one.", "The values with spin–orbit coupling rest on a further run, with no atom moved. All the others leave it out. In our tests on six compounds, our DFT code and VASP differed by 0.01 eV per atom on average in the coupling's effect on the formation energy.", "The hull is built from a list of measured and predicted phases of these elements, in the same method. Most of those were relaxed by a learned potential and then loosely by DFT, which in a few left the potential's cell as it was.", "In our tests the cohesive energies of 22 transition metals missed by 0.4 eV per atom on average, and a compound carries its elements' errors in proportion.", "The states at the Fermi level are averaged over about 0.1 eV.", "A label such as Mg1 counts that element's sites, in the structure's order.", "Our list of phases has no other structure of this formula, so none was compared."], "values": {"formation_energy_eV_per_atom": -0.733, "energy_above_hull_meV_per_atom": 0, "cohesive_energy_eV_per_atom": 4.1, "band_gap_eV": 0.0, "states_at_fermi_level_per_eV_per_atom": 0.51, "unenhanced_sommerfeld_coefficient_mJ_per_K2_per_mol_of_atoms": 1.21, "density_g_per_cm3": 10.76, "volume_Å3_per_atom": 19.61, "magnetic_order": "none", "formation_energy_with_spin_orbit_eV_per_atom": -0.755, "band_gap_with_spin_orbit_eV": 0.0, "states_at_fermi_level_with_spin_orbit_per_eV_per_atom": 0.52, "dimensions_of_bonding": 3, "is_polar": false, "nearest_neighbours_Å": {"Mg–Au": 2.87, "Zr–Au": 2.87, "Y–Au": 3.01}, "neighbours": {"Y": "8 Au at 3.01 Å and 6 Mg (2 at 3.39 and 4 at 3.40 Å)", "Mg1": "8 Au at 2.87 Å and 2 Y at 3.39 Å", "Mg2": "8 Au at 3.01 Å, 2 Zr at 3.39 Å and 4 Y at 3.40 Å", "Zr": "8 Au at 2.87 Å and 6 Mg (2 at 3.39 and 4 at 3.40 Å)", "Au": "4 Mg (2 at 2.87 and 2 at 3.01 Å), 2 Zr at 2.87 Å, 2 Y at 3.01 Å and 5 Au (1 at 3.14 and 4 at 3.40 Å)"}, "lowest_mixture_of_other_formulas": [{"formula": "YMgAu2", "space_group": "P6_3/mmc", "share_of_atoms": 0.5, "formation_energy_eV_per_atom": -0.819, "structure_is_from": "OQMD"}, {"formula": "MgZrAu2", "space_group": "Fm-3m", "share_of_atoms": 0.5, "formation_energy_eV_per_atom": -0.644, "structure_is_from": "the Materials Project"}], "energy_above_that_mixture_meV_per_atom": -2}, "structure": {"cell": {"a": 4.814, "c": 6.772}, "sites": [["Y", "1a", 0, 0, 0], ["Mg", "1b", 0, 0, 0.5], ["Mg", "1c", 0.5, 0.5, 0], ["Zr", "1d", 0.5, 0.5, 0.5], ["Au", "4i", 0, 0.5, 0.2679]], "relaxed_in": "r²SCAN", "before_relaxation": {"source": "a calculated one from the Open Quantum Materials Database", "space_group": "P4/mmm", "cell": {"a": 4.831, "c": 6.816}, "sites": [["Y", "1a", 0, 0, 0], ["Mg", "1b", 0, 0, 0.5], ["Mg", "1c", 0.5, 0.5, 0], ["Zr", "1d", 0.5, 0.5, 0.5], ["Au", "4i", 0, 0.5, 0.2645]]}}, "notes_on_the_results": {"notes": ["The formation energy is relative to hcp Y (ferromagnetic in r²SCAN, unlike the real metal; the moments lower that metal by about 40 meV per Y atom), hcp Mg, ω-Zr (lower in r²SCAN than its usual form) and fcc Au.", "No lower state came from starting with parallel or opposed spins."]}, "run_times": {"relaxation_and_ground_state": ["The learned potential PET-MAD, first guess at the structure, which DFT may not use (8 atoms): 9 s on 4 vCPUs (AMD EPYC).", "Our DFT code, r²SCAN single point, 10 runs: from 8 s (8 atoms, 216 k-points, light settings) to 39 s (16 atoms, 128 k-points, spin-polarised, light settings) on 4 vCPUs (AMD EPYC), summing to 3.1 min.", "Our DFT code, r²SCAN single point (16 atoms, 108 k-points, spin-polarised, light settings): 17 s on 16 vCPUs (AMD EPYC).", "Our DFT code, r²SCAN relaxation (8 atoms, 256 k-points, 4 steps): 15 s on 4 vCPUs (AMD EPYC).", "Our DFT code, r²SCAN relaxation (8 atoms, 500 k-points, 4 steps): 10 s on 16 vCPUs (AMD EPYC).", "Our DFT code, r²SCAN single point with band energies (8 atoms, 256 k-points, bands at 149 k-points): 18 s on 4 vCPUs (AMD EPYC).", "Our DFT code, r²SCAN single point with density of states (8 atoms, 108 k-points, 864-point k-mesh for the density of states): 23 s on 4 vCPUs (AMD EPYC).", "Our DFT code, r²SCAN+SOC single point with density of states (8 atoms, 108 k-points, 864-point k-mesh for the density of states): 15 s on 16 vCPUs (AMD EPYC).", "Together these used 28 vCPU-minutes."]}}